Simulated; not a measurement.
{"formula": "AuIn2Se", "space_group": "Cmc2_1", "property": "Mössbauer parameters", "of": {"nucleus": "197Au"}, "method": {"name": "r²SCAN+rVV10", "program": "dft", "known_error": "Those of linear gold(I) were 11 to 38% too small, and those of square-planar gold(III) up to 1.9 mm/s off, most of all where the measured one is near zero."}, "notes": ["Spin–orbit coupling is left out, which can move the gradients at and beside Au and In. In our tests it moved some heavy elements' by next to nothing, and Bi's in Bi₂Se₃ by over half.", "The line was fitted to shifts from −1.47 to +2.45 mm/s, so one outside that range may be further off."], "values": {"sites": {"Au": {"isomer_shift_mm_per_s": null, "quadrupole_splitting_mm_per_s": 1.95, "Vzz_1e21_V_per_m2": 18.1, "asymmetry": 0.29, "Vzz_axis": "along a"}}}, "structure": {"cell": {"a": 4.131, "b": 18.036, "c": 5.512}, "sites": [["Au", "4a", 0, 0.0234, 0], ["In", "4a", 0, 0.1633, 0.1639], ["In", "4a", 0, 0.4385, 0.2003], ["Se", "4a", 0, 0.3059, 0.978]], "relaxed_in": "r²SCAN+rVV10", "starting_structure": "a calculated one from the Alexandria database"}, "ground_state": {"method": "r²SCAN+rVV10", "program": "dft", "energy_above_hull_meV_per_atom": 53, "magnetic_order": "none"}, "notes_on_the_results": {"notes": ["The parameters are for atoms at rest. Velocities are for the γ ray of 77.3 keV. The splitting has the sign of eQVzz, for the ground level's tabulated quadrupole moment Q of +547 mb (Stone, IAEA, INDC(NDS)-0833, 2021).", "At Au the isomer shift comes out as +2.53 mm/s.", "By Löwdin's projections in the DFT code, Au's d orbitals hold 9.64 electrons, and dxy + dx²−y² − (dxz + dyz)/2 − dz² is +0.04, with z along the axis of Vzz. These counts move charge from anions to cations, so they compare only between sites with like neighbours, and to about 0.03 electron. A positive imbalance makes Vzz more positive, but uneven p orbitals, which aren't counted, often outweigh it.", "The isomer shift is against a source in Pt, from the density at the nucleus by a straight line that is fitted to the measured shifts of 12 sites. It misses those by nearly a fifth of their range, so the shift isn't given as a value."]}, "run_times": {"this_property": ["r²SCAN+rVV10 single point with electric field gradients (8 atoms, 1,980 k-points): 4.3 min on 4 vCPUs (Intel Xeon).", "r²SCAN+rVV10 single point with electric field gradients on a coarser k-mesh as a check (8 atoms, 960 k-points): 76 s on 4 vCPUs (Intel Xeon).", "r²SCAN+rVV10 single point (8 atoms, 450 k-points): 24 s on 16 vCPUs (AMD EPYC).", "Together these used 29 vCPU-minutes."]}}